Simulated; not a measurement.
{"defect": "Sn in place of Zn", "place": "1.4 Å into the amorphous InGaZn₄O₇ from interface 2, amorphous InGaZn₄O₇ over amorphous Al₂O₃", "stack": "amorphous Al₂O₃ on amorphous InGaZn₄O₇", "series": ["Sn on the Zn site of amorphous InGaZn₄O₇ in a stack of amorphous Al₂O₃ on amorphous InGaZn₄O₇, by its depth at interface 2, amorphous InGaZn₄O₇ over amorphous Al₂O₃"], "model": "The clean cell has 273 atoms and is 11.0 × 11.0 Å in the plane. It repeats 14 Å of amorphous InGaZn₄O₇ and 11 Å of amorphous Al₂O₃, with no vacuum. The periodic stack has 14 Å of amorphous InGaZn₄O₇ and 11 Å of amorphous Al₂O₃, with two abrupt interfaces and no hydrogen. Both glasses were melted and quenched together, with walls to keep their cations from mixing, on the learned potential NEP89, and then annealed on the learned potential PET-MAD, while a restraint kept the layers from polarising along the normal. This one was chosen from 10 that r²SCAN relaxed, by their energies, gaps, built-in fields and odd coordinations. r²SCAN aged it by keeping whichever of 490 local disturbances lowered it, and relaxed its atoms and its period at a fixed area. The disorder of so small a cell leaves a built-in field of about 0.6 V/nm in the amorphous Al₂O₃, in r²SCAN. It is one model of many possible local structures.", "method": "Plane-wave PAW DFT in our DFT code, with waves that fade out about a cutoff of 510 eV and end at 561, the one k-point (¼, ¼, ¼) and 0.01 eV of Gaussian smearing. The meta-GGA r²SCAN and the screened hybrid HSE06 each relaxed all the atoms, at a fixed lattice. The learned potential PET-MAD, which knows no charge, relaxed 54 starts near this site and proposed 20 forms. Rough neutral single points, and then the relaxed states' orbitals, suggested which charges could be stable with the Fermi level between about -0.3 and 4.1 eV on HSE06's scale below. No charge past ±4 was tried, nor past ±2 in a cell that differs from the clean one only by an O atom or an added H. r²SCAN relaxed the likeliest forms, and some that were built by rule, with the charge +2, +1, 0 or −1. In each charge that it held, it also relaxed any new form among the lowest two that another learned potential found from those forms and 32 or more distortions. That search had two rounds, whose starts and forms are counted together, repeats included. The second had more and other distortions, and handed up to twice as many forms to r²SCAN. HSE06 relaxed the lowest of them and further starts, with the charge +2, +1 or 0. Each charge's lowest state was then solved again, in every functional, with a free spin and a search for lower electronic states. A charge counts only if it stays at the defect. Its periodic images are removed by this study's own solution of Komsa and Pasquarello's model, with a Gaussian charge and a fitted dipole between layers of calculated permittivity, lined up at the far atoms. As a check, HSE06 relaxed each state again in a cell of twice the area, without that search. A layer's band edges are calculated apart, in the same functional on a k-mesh, and lined up by the potential at its inner atoms. They are the bulk material's, and lack a thin layer's confinement, though a monolayer's are those of the lone sheet. A crystal's have r²SCAN's shift from spin–orbit coupling, which nothing else has, and a glass's lie in the tails of its bands. No energy has vibrations or temperature.", "known_errors": "Against 10 measured levels of dangling bonds at Si and SiC under SiO₂, HSE06 was 0.58 eV off on average (28% of the gap). That failed our check, as it did no better between like cases than predicting no change. On Si its +1/0 levels were on average 0.31 eV too low (28%), and its 0/−1 levels 0.13 eV too high (12%). On SiC those of a C adatom over a second-layer C, which may not be the measured centre, were 2.01 eV too high (62%). Against 46 measured levels of main-group defects in bulk crystals, placed in the middle of such stacks' channels, HSE06 gave a value for 43, and was 0.13 eV off on average (7% of the gap). That missed our marks, but beat predicting no change between like cases. Against 24 measured levels of transition metals placed likewise, HSE06 was 0.18 eV off on average (13% of the gap). That passed our check. Against 9 measured levels in insulators, which are less surely assigned, HSE06 gave a value for 7, and was 0.54 eV off on average (8% of the insulator's calculated gap), mostly too low. That missed our marks, but beat predicting no change between like cases. Against 36 measured valence offsets at insulators, HSE06 was 0.73 eV off on average (36% of their size), mostly too low. That missed our marks, but beat predicting no change between like cases. HSE06's isotropic hyperfine couplings were a median of 22% from 9 measured ones. That missed our marks, but beat predicting no change between like cases. A 4×4 k-mesh moved r²SCAN's formation energies of seven defects by up to 0.03 eV (about 1%) in a stack on Si that is 12 Å wide, and a Si vacancy's by 0.18 eV (about 5%) in one of 11 Å. The search for forms had one round unless the method says two, and it can miss a lower one, above all in a glass. After one round, a harder search put some charge over 0.1 eV lower in r²SCAN in 18 of 70 random defects, by 0.55 eV on average (19% of those formation energies) and up to 1.3. After two, a third round did so in 8 of 50 others, by 0.47 eV on average (23% of those formation energies) and up to 1.0. A state with fewer than two unpaired electrons had our DFT code's light search for lower electronic states, and its standard one lowered none of 180 such states. In 139 defects, VASP's r²SCAN levels on the same structures differed by 0.02 eV on average (0.8% of the first layer's HSE06 gap).", "notes": ["In HSE06 these atoms have left their sites in the clean stack, by up to 1.8 Å: in charge +2, Al189. The energies and levels of such a charge include that rearrangement.", "In charge +2 the atoms ended in different forms in HSE06 and r²SCAN, so part of their difference is one of structure.", "In HSE06's charge +2 the atoms that have moved or rebonded reach nearly or right across the cell, so that form may need its own periodic images. ", "A level within about 1 eV of an edge of amorphous InGaZn₄O₇ may be that of a carrier which the glass traps by itself, beside the defect.", "At a level outside the gap of amorphous InGaZn₄O₇, one of the two charges would in time give its carrier to those bands. It stays at the defect here, since this thin cell's gap is wider or its own atoms hold it."], "conventions": "Edges, levels and orbitals count from each functional's own valence edge of amorphous InGaZn₄O₇, where that layer comes nearest to the defect. A formation energy has the Fermi level there, and exchanges atoms with grey Sn and hcp Zn. A solid element has its r²SCAN structure, a dense k-mesh, and no spin unless it's Cr, Mn, Fe, Co or Ni. A hybrid's energy for a metal is a doubtful zero, as the program often warned there of an unstable state, and its search lowered Co and Ni by 0.1 to 0.3 eV an atom. Atoms keep their numbers in the clean stack. The near atoms' places count from the defect's centre, with z across the layers. Each is at its periodic image nearest that, so a bond may cross the cell's edge. An IAO charge is an atom's charge in our DFT code's intrinsic atomic orbitals. A distortion includes any shift of whole layers against each other, which so small a cell can exaggerate.", "the_site_in_the_clean_stack_in_HSE06": {"atoms": [{"atom": "Zn44", "bonds_angstrom": ["O 1.955", "O 1.993", "O 2.003", "O 2.099"], "bond_angles_degrees": [80.5, 85.2, 107.5, 120.0, 121.7, 129.1], "iao_charge": 1.52}]}, "band_edges_eV": {"HSE06": {"amorphous InGaZn₄O₇": {"valence": 0.0, "conduction": 2.47}, "amorphous Al₂O₃": {"valence": -0.14, "conduction": 5.3}}, "HISS": {"amorphous InGaZn₄O₇": {"valence": 0.0, "conduction": 3.4}, "amorphous Al₂O₃": {"valence": -0.24, "conduction": 6.27}}, "TASK": {"amorphous InGaZn₄O₇": {"valence": 0.0, "conduction": 2.25}, "amorphous Al₂O₃": {"valence": -0.33, "conduction": 5.79}}, "r²SCAN": {"amorphous InGaZn₄O₇": {"valence": 0.0, "conduction": 1.32}, "amorphous Al₂O₃": {"valence": -0.18, "conduction": 4.2}}}, "lowest held charges as the Fermi level rises through the gap of amorphous InGaZn₄O₇": {"HSE06": ["+2", "0"], "HISS": ["+2", "0"], "TASK": ["+2", "0"], "r²SCAN": ["+2", "0"]}, "charge_transition_levels": [{"charges": "+2/+1", "eV": {"HSE06": 2.69, "HISS": 3.4, "TASK": 2.03, "r²SCAN": 1.54}, "against amorphous InGaZn₄O₇": {"over the conduction edge": ["HSE06", "HISS", "r²SCAN"], "in the gap": ["TASK"]}, "in_HSE06": {"both_charges_can_be_the_lowest": false, "mass_weighted_distortion_angstrom_root_u": 31.9, "note": "The two charges differ in their bonds, so the distortion and any relaxation energy include that rebonding, which may have a barrier.", "from the edges of amorphous InGaZn₄O₇, eV": {"over_valence": 2.69, "under_conduction": -0.21}, "from the edges of amorphous Al₂O₃, eV": {"over_valence": 2.83, "under_conduction": 2.61}, "at the fixed atoms of charge +1": {"vertical_level_eV": 0.55, "relaxation_energy_eV": 2.14}}}, {"charges": "+2/0", "eV": {"HSE06": 2.22, "HISS": 2.83, "TASK": 1.56, "r²SCAN": 1.22}, "against amorphous InGaZn₄O₇": {"in the gap": ["HSE06", "HISS", "TASK", "r²SCAN"]}, "in_HSE06": {"both_charges_can_be_the_lowest": true, "mass_weighted_distortion_angstrom_root_u": 32.4, "note": "The two charges differ in their bonds, so the distortion and any relaxation energy include that rebonding, which may have a barrier.", "from the edges of amorphous InGaZn₄O₇, eV": {"over_valence": 2.22, "under_conduction": 0.25}, "from the edges of amorphous Al₂O₃, eV": {"over_valence": 2.37, "under_conduction": 3.07}}}, {"charges": "+1/0", "eV": {"HSE06": 1.76, "HISS": 2.26, "TASK": 1.1, "r²SCAN": 0.9}, "against amorphous InGaZn₄O₇": {"in the gap": ["HSE06", "HISS", "TASK", "r²SCAN"]}, "in_HSE06": {"both_charges_can_be_the_lowest": false, "mass_weighted_distortion_angstrom_root_u": 3.8, "note": "The two charges differ in their bonds, so the distortion and any relaxation energy include that rebonding, which may have a barrier.", "from the edges of amorphous InGaZn₄O₇, eV": {"over_valence": 1.76, "under_conduction": 0.71}, "from the edges of amorphous Al₂O₃, eV": {"over_valence": 1.9, "under_conduction": 3.54}, "at the fixed atoms of charge +1": {"vertical_level_eV": 2.72, "relaxation_energy_eV": 0.96}, "at the fixed atoms of charge 0": {"vertical_level_eV": 0.61, "relaxation_energy_eV": 1.16}, "eV in a cell of twice the area": 1.77}}], "U = E(q+1) + E(q−1) − 2E(q), in eV, by q": {"+1": {"HSE06": -0.93, "HISS": -1.14, "TASK": -0.93, "r²SCAN": -0.64}}, "charge_states": [{"charge": "+2", "formation_energy_eV": {"HSE06": -3.13, "HISS": -4.2, "r²SCAN": -1.31}, "in_HSE06": {"net_spin_moment_mu_B": 0, "atoms": [{"atom": "Sn274", "bonds_angstrom": {"O124": 2.018, "O205": 2.082, "O120": 2.092, "O82": 2.115, "O109": 2.132, "O67": 2.154}, "iao_charge": 1.77}, {"atom": "Ga11", "bonds_angstrom": {"O85": 1.777, "O90": 1.876, "O200": 1.876, "O108": 1.885}, "bond_angles_degrees": [91.1, 91.4, 104.9, 117.8, 118.6, 125.2], "iao_charge": 1.05, "iao_charge_in_the_clean_stack": 1.01}, {"atom": "O131", "bonds_angstrom": {"Zn36": 1.997, "In21": 2.095, "In13": 2.127, "In19": 2.255}, "bond_angles_degrees": [88.5, 93.1, 101.4, 103.0, 111.7, 147.2], "iao_charge": -0.96, "iao_charge_in_the_clean_stack": -0.94}, {"atom": "In12", "bonds_angstrom": {"O253": 1.97, "O105": 2.121, "O79": 2.163, "O200": 2.199, "O90": 2.213}, "iao_charge": 1.11, "iao_charge_in_the_clean_stack": 1.08}, {"atom": "O108", "bonds_angstrom": {"Ga11": 1.885, "In21": 2.151, "In18": 2.194}, "bond_angles_degrees": [97.3, 117.6, 134.5], "iao_charge": -0.86, "iao_charge_in_the_clean_stack": -0.92}, {"atom": "In19", "bonds_angstrom": {"O69": 2.033, "O97": 2.105, "O120": 2.218, "O271": 2.234, "O131": 2.255}, "iao_charge": 1.18, "iao_charge_in_the_clean_stack": 1.16}, {"atom": "O113", "bonds_angstrom": {"Al152": 1.798, "Zn58": 1.968, "In20": 2.185}, "bond_angles_degrees": [90.4, 118.1, 127.3], "iao_charge": -1.01, "iao_charge_in_the_clean_stack": -0.99}, {"atom": "In20", "bonds_angstrom": {"O226": 2.167, "O109": 2.176, "O113": 2.185, "O135": 2.217, "O139": 2.233, "O120": 2.458}, "iao_charge": 1.23, "iao_charge_in_the_clean_stack": 1.25}], "new_bonds_angstrom": {"In12–O90": 2.21, "In19–O131": 2.26, "In20–O113": 2.19, "Zn25–O110": 2.18, "Zn29–O241": 2.09, "Zn29–O264": 2.02, "Zn30–O271": 2.11, "Zn37–O72": 2.0, "Zn39–O107": 2.18, "Zn43–O235": 2.1, "Zn47–O200": 2.15, "Zn54–O111": 2.28, "Zn58–O212": 2.16, "O67–Sn274": 2.15, "O82–Sn274": 2.11, "O89–Al189": 1.79, "O109–Sn274": 2.13, "O120–Sn274": 2.09, "O124–Sn274": 2.02, "O127–Al178": 2.16, "O139–Al189": 1.82, "O205–Sn274": 2.08}, "broken_bonds_angstrom": {"Ga11–O131": 3.66, "In12–O108": 2.99, "In19–O113": 2.98, "In20–O240": 2.56, "Zn25–O67": 2.8, "Zn26–O84": 2.64, "Zn29–O124": 2.86, "Zn32–O271": 2.69, "Zn37–O89": 3.79, "Zn39–O89": 3.13, "Zn43–O89": 2.92, "Zn47–O108": 2.53, "Zn54–O85": 3.19, "Zn58–O235": 2.98, "Zn64–O90": 2.79, "Zn66–O110": 2.56, "O109–Al189": 2.38, "Al170–O264": 2.86, "Al189–O205": 3.8}, "largest_move_of_a_host_atom_angstrom": {"within 5 Å": 1.77, "beyond": 0.95}, "included_correction_for_periodic_images_eV": 0.05, "near_atoms_angstrom": {"Sn274": [0.86, 0.55, -0.69], "O120": [-0.71, 1.25, 0.5], "O82": [-0.46, -0.76, -1.69], "O124": [1.74, -0.89, 0.42], "O69": [-1.9, -1.24, 0.83], "Ga1": [-1.86, -1.77, -0.89], "O67": [1.94, 1.91, 0.58], "O109": [0.34, 2.32, -1.76], "In19": [-2.61, 0.57, 1.42], "In21": [0.28, 2.11, 2.2], "O205": [2.43, 0.37, -2.05], "Zn25": [2.48, -0.33, 2.16], "In20": [-1.45, 3.16, -0.86], "Al156": [-0.76, -0.71, -3.46], "O113": [-2.95, 1.65, -1.33], "O131": [-1.48, 1.48, 3.15], "O224": [1.56, 0.83, 3.43], "Al189": [1.55, 3.53, -0.11], "Zn29": [2.93, -1.51, -2.11], "O139": [-0.04, 3.87, 0.72], "Al152": [-2.66, 1.89, -3.09], "O97": [-3.82, 2.24, 1.83], "O271": [-3.75, -0.24, 3.16], "O135": [-2.15, 3.56, -2.92], "Zn58": [-4.82, 1.58, -0.7], "O108": [1.0, 3.53, 3.65], "Zn36": [-2.78, 2.98, 3.35], "In13": [-2.37, 0.55, 4.84], "O226": [-2.7, 4.72, -0.02], "In18": [2.69, 2.34, 4.39], "O200": [0.69, -4.81, 3.92], "O85": [-1.97, 4.54, 3.97], "Ga11": [-0.27, 4.67, 4.46], "O79": [3.4, -5.02, 3.59], "O105": [2.94, 3.73, 5.98], "O90": [0.33, 4.88, 6.23], "In12": [2.23, -5.37, 5.38], "O253": [3.12, -3.88, 6.32]}}, "higher_forms_without_the_electronic_search": {"r²SCAN": [{"eV_higher": 0.49, "net_spin_moment_mu_B": 0, "new_bonds_angstrom": {"In20–O113": 2.39, "Zn29–O241": 1.96, "Zn29–O264": 2.16, "Zn37–O72": 2.08, "Zn39–O139": 2.12, "Zn54–O111": 2.2, "O69–Sn274": 2.14, "O82–Sn274": 1.97, "O109–Sn274": 2.24, "O120–Sn274": 1.99, "O124–Sn274": 1.97}, "broken_bonds_angstrom": {"Ga11–O131": 2.89, "In20–O109": 2.53, "Zn29–O124": 2.92, "Zn33–O72": 2.7, "Zn37–O89": 3.27, "Zn39–O241": 3.54, "Zn54–O85": 3.5, "Zn55–O90": 2.57}}, {"eV_higher": 0.59, "net_spin_moment_mu_B": 0, "new_bonds_angstrom": {"Zn29–O264": 2.18, "O69–Sn274": 2.11, "O82–Sn274": 1.98, "O109–Sn274": 2.38, "O120–Sn274": 1.99, "O124–Sn274": 1.98}, "broken_bonds_angstrom": {"In16–O271": 2.82, "Zn29–O124": 2.74}}]}}, {"charge": "+1", "formation_energy_eV": {"HSE06": -0.45, "HISS": -0.8, "r²SCAN": 0.23}, "in_HSE06": {"net_spin_moment_mu_B": 1, "atoms": [{"atom": "Sn274", "bonds_angstrom": {"O82": 2.024, "O69": 2.101, "O120": 2.111, "O124": 2.17}, "bond_angles_degrees": [76.8, 82.5, 104.9, 113.3, 120.1, 134.9], "iao_charge": 1.42}, {"atom": "In16", "bonds_angstrom": {"O86": 2.025, "O83": 2.065, "O99": 2.139, "O97": 2.217, "O71": 2.439}, "iao_charge": 1.15, "iao_charge_in_the_clean_stack": 1.14}, {"atom": "O271", "bonds_angstrom": {"Zn32": 2.005, "In13": 2.115, "In19": 2.132}, "bond_angles_degrees": [97.1, 112.9, 140.5], "iao_charge": -0.99, "iao_charge_in_the_clean_stack": -0.96}], "new_bonds_angstrom": {"O69–Sn274": 2.1, "O82–Sn274": 2.02, "O120–Sn274": 2.11, "O124–Sn274": 2.17}, "broken_bonds_angstrom": {"In16–O271": 2.89}, "largest_move_of_a_host_atom_angstrom": {"within 5 Å": 0.25, "beyond": 0.21}, "hirshfeld_spins": {"Sn274": 0.34, "O124": 0.16, "O120": 0.14, "O82": 0.05}, "hyperfine_couplings_MHz": [{"atom": "Sn274", "isotope": "Sn-119", "isotropic": -15860.6, "principal_values": [-16059.9, -15800.4, -15721.4]}, {"atom": "O124", "isotope": "O-17", "isotropic": -176.6, "principal_values": [-229.8, -150.4, -149.7]}, {"atom": "O120", "isotope": "O-17", "isotropic": -112.1, "principal_values": [-161.1, -87.9, -87.2]}, {"atom": "O82", "isotope": "O-17", "isotropic": -61.0, "principal_values": [-80.2, -51.7, -51.2]}], "localised_orbitals": [{"eV": 1.03, "spin": "up", "filling": 1.0, "share_on_the_near_atoms": 0.85, "largest_shares": {"Sn274": 0.32, "O124": 0.15, "O120": 0.13, "O82": 0.06}}, {"eV": 2.4, "spin": "down", "filling": 0.0, "share_on_the_near_atoms": 0.71, "largest_shares": {"Sn274": 0.24, "O124": 0.12, "O120": 0.11, "O82": 0.04}}], "included_correction_for_periodic_images_eV": 0.07, "near_atoms_angstrom": {"Sn274": [0.01, -0.02, -0.11], "O120": [-1.04, 1.65, 0.64], "O69": [-1.68, -1.05, 0.6], "O82": [-0.66, -0.98, -1.75], "O124": [1.88, -1.0, 0.39], "O109": [0.4, 2.23, -1.8], "Ga1": [-2.04, -1.99, -0.96], "O67": [2.24, 2.01, 0.66], "Al189": [2.06, 2.13, -1.12], "Zn25": [2.7, 0.35, 1.74], "In19": [-3.06, 0.78, 0.87], "In21": [0.25, 2.43, 2.25], "O205": [2.71, 0.69, -1.88], "Zn29": [2.96, -1.15, -1.31], "Al156": [-0.8, -0.78, -3.51], "In20": [-1.09, 3.44, -0.79], "O224": [1.54, 0.98, 3.22], "Zn32": [-2.28, -1.77, 2.45], "O271": [-2.86, 0.1, 2.88], "O97": [-3.89, 2.42, 1.95], "O83": [4.55, 0.01, 2.36], "In13": [-2.17, 0.76, 4.77], "O99": [4.23, 3.06, 3.04], "In16": [-5.36, 1.48, 3.32], "O86": [-4.02, 2.13, 4.69], "O71": [4.15, 1.16, 5.23]}}, "change of HSE06's formation energy in a cell of twice the area, eV": -0.03}, {"charge": "0", "formation_energy_eV": {"HSE06": 1.31, "HISS": 1.46, "r²SCAN": 1.14}, "in_HSE06": {"net_spin_moment_mu_B": 0, "atoms": [{"atom": "Sn274", "bonds_angstrom": {"O82": 2.095, "O69": 2.168, "O120": 2.269}, "bond_angles_degrees": [74.6, 81.7, 115.2], "iao_charge": 1.11}], "new_bonds_angstrom": {"O69–Sn274": 2.17, "O82–Sn274": 2.1, "O120–Sn274": 2.27}, "largest_move_of_a_host_atom_angstrom": {"within 5 Å": 0.45, "beyond": 0.18}, "localised_orbitals": [{"eV": 1.06, "spin": "both", "filling": 1.0, "share_on_the_near_atoms": 0.87, "largest_shares": {"Sn274": 0.31, "O124": 0.19, "O120": 0.13, "O69": 0.06}}], "included_correction_for_periodic_images_eV": 0.0, "near_atoms_angstrom": {"Sn274": [0.0, 0.0, 0.0], "O82": [-0.71, -0.96, -1.72], "O69": [-1.81, -1.02, 0.61], "O120": [-1.19, 1.82, 0.65], "O124": [2.21, -1.04, 0.44], "O109": [0.39, 2.28, -1.82], "Ga1": [-2.06, -1.97, -0.95], "O67": [2.27, 2.04, 0.67], "Al189": [2.04, 2.14, -1.1], "Zn25": [2.72, 0.34, 1.73], "In21": [0.25, 2.41, 2.21], "In19": [-3.1, 0.8, 0.86], "O205": [2.69, 0.72, -1.92], "Zn29": [3.04, -1.07, -1.28], "Al156": [-0.79, -0.79, -3.46], "In20": [-1.13, 3.44, -0.8], "O224": [1.55, 0.98, 3.22]}}, "change of HSE06's formation energy in a cell of twice the area, eV": -0.02}], "charges_tried_and_not_held": {"r²SCAN": {"−1": "an electron lay in the stack's own empty states, wholly or in part"}}, "agreement_of_the_functionals": {"formation_energies_of_one_sign": "2 of 3"}, "run_times": ["r²SCAN relaxation in our DFT code (273 atoms): 41 s on 16 vCPUs (AMD EPYC).", "search of the defect's forms with the learned potential PET-MAD, 2 runs (273 atoms): 166 to 286 s each on 16 vCPUs (AMD EPYC, Intel Xeon).", "r²SCAN single point with a search for lower states in our DFT code (273 atoms): 156 s on 16 vCPUs (AMD EPYC).", "r²SCAN rough single points on the proposed forms in our DFT code, 6 runs (273 atoms): 77 to 186 s each on 16 vCPUs (AMD EPYC, AMD EPYC 9755, Intel Xeon, Intel Xeon 6975P-C).", "r²SCAN relaxation in our DFT code, 21 runs (273 atoms): 13 to 23 s each on one H100.", "relaxations with a learned potential, and not DFT, 6 runs (273 atoms): 5 to 21 s each on one shared H100.", "r²SCAN single point with a search for lower states in our DFT code, 3 runs (273 atoms): 13 to 16 s each on one H100.", "HSE06 relaxation in our DFT code (273 atoms): 400 s on 16 vCPUs (AMD EPYC).", "HSE06 single point with a search for lower states in our DFT code (273 atoms): 607 s on 32 vCPUs (AMD EPYC).", "HSE06 relaxation in our DFT code, 6 runs (273 to 546 atoms): 20 to 94 s each on one H100.", "HSE06 single point with a search for lower states in our DFT code, 6 runs (273 atoms): 39 to 52 s each on one H100.", "HISS single point with a search for lower states in our DFT code, 3 runs (273 atoms): 55 to 76 s each on one H100.", "HISS single point with a search for lower states in our DFT code (273 atoms): 625 s on 32 vCPUs (AMD EPYC).", "TASK single point with a search for lower states in our DFT code, 3 runs (273 atoms): 15 to 17 s each on one H100.", "TASK single point with a search for lower states in our DFT code (273 atoms): 135 s on 16 vCPUs (AMD EPYC).", "HSE06 relaxation in our DFT code (546 atoms): 30 s on one H200."]}